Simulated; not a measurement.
{"formula": "Ca3MgS4", "space_group": "P4/mmm", "property": "orbital make-up of the electronic states", "method": {"name": "r²SCAN, with Löwdin's projections of the states", "program": "our DFT code", "known_error": "In our tests on 61 crystals, our DFT code and VASP agreed within 0.05 eV on a centre and 1 point on a share nine times in ten, but another choice of orbitals often changes a share by 10 to 60% of itself, and typically moves a centre by 0.1 eV, or by 0.3 for an early metal's d and 0.7 for a metal's p."}, "notes": ["Our DFT code projects the states on free atoms' orbitals, made orthogonal by Löwdin's method, and our own script averages over energy, so counts and shares are approximate.", "A shell's centre is the mean energy of the middle 80% of its filled states, over all its element's atoms, and its marks are the means around their 10% and 90% points. Its count includes its share of the bonds, so a formally empty shell has one too.", "Energies are from the valence-band top, and states are counted down to −17 eV. A shell may have gaps between its marks, so its centre is a mean and needn't be a level. Weight in a distant band can pull a mark far out, and the centre too.", "The shares of the highest filled and the lowest empty state are means over any states that are degenerate with them. Those within 0.3 eV can differ, since a flatter band nearby can outweigh that state.", "The rest of the states lies in shells that aren't named, such as most elements' outer s, or in no orbital, as between the atoms. Most metals' empty p shells aren't projected on, so their neighbours' counts and shares take in part of that weight.", "The empty d shell of Ca is projected on for the shares, and not for the counts.", "The d shell of Ca is wide enough to take in part of the neighbours' states, so its weight in the filled states can be too high.", "The remaining notes are on the crystal's structure and ground state.", "The gap in r²SCAN is typically 20 to 30% too narrow, by our tests."], "values": {"filled_shells": {"S 3p": {"electrons_per_atom": 5.4, "centre_eV": -1.56, "lower_mark_eV": -2.8, "upper_mark_eV": -0.6}}, "shares_within_0.3_eV_of_the_valence_band_top_percent": {"S 3p": 95, "Ca 3d": 4, "the rest": 1}, "shares_within_0.3_eV_of_the_conduction_band_bottom_percent": {"Ca 3d": 90, "S 3p": 2, "the rest": 8}, "shares_of_the_highest_filled_state_percent": {"S 3p": 99, "the rest": 1}, "shares_of_the_lowest_empty_state_percent": {"Ca 3d": 93, "the rest": 7}}, "structure": {"cell": {"a": 3.965, "c": 11.123}, "sites": [["Ca", "1a", 0, 0, 0], ["Ca", "2h", 0.5, 0.5, 0.2559], ["Mg", "1b", 0, 0, 0.5], ["S", "1c", 0.5, 0.5, 0], ["S", "1d", 0.5, 0.5, 0.5], ["S", "2g", 0, 0, 0.2608]], "relaxed_in": "r²SCAN", "starting_structure": "a calculated one from the Alexandria database"}, "ground_state": {"method": "r²SCAN", "program": "our DFT code", "energy_above_hull_meV_per_atom": 42, "magnetic_order": "none"}, "run_times": {"this_property": ["Our DFT code, r²SCAN single point with density of states, 2 runs (8 atoms, 147 k-points, 980-point k-mesh for the density of states): 7 to 9 s each on 16 vCPUs (AMD EPYC).", "Of these, the runs added for the analysis of the shells (methods run: r²SCAN) used 1.9 vCPU-minutes.", "Of these, the runs added for the analysis of the band edges (methods run: r²SCAN) used 2.4 vCPU-minutes.", "A calculation may also rest on runs that weren't added for it."]}}